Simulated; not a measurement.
{"reaction": "[ZrF₃(OH)(H₂O)₄] + HF ⇌ [ZrF₄(H₂O)₄] + H₂O", "what": "Exchange of hydroxide, oxide or water for HF, to give Zr(IV) with 4 × fluoride, at a net charge of 0", "ligand": {"name": "fluoride", "as_a_neutral_molecule": "HF", "SMILES_without_its_movable_protons,_and_with_its_donors_numbered": "[F-:1]"}, "about": "An equilibrium in water at 25 °C and infinite dilution, of the sort that decides what wet etches, cleans and polishes dissolve and keep in solution. A complex here has one central atom, and is given in its lowest form found, with whatever number of bound waters that has. Ions and ligands are crossed to fill series, so many of these species would really precipitate, polymerise or react further, or form too slowly to be seen, and none of that is considered.", "series": ["Exchange of hydroxide, oxide or water for HF, to give M(IV) with 4 × fluoride, at a net charge of 0", "Exchange of hydroxide, oxide or water for L, with a charge of 0, to give Zr(IV) with 4 × L, at a net charge of 0", "Exchange of hydroxide, oxide or water for HF, to give Zr(IV) with n × fluoride, at a net charge of 0", "Exchange of hydroxide, oxide or water for HF, to give Zr(IV) with 4 × fluoride, at a net charge of q"], "method": {"solvent": "There are two models of the water, both inside a continuum. The fuller one gives each solute 12 explicit outer waters, beyond any that are bound to its centre. The other has no outer waters. The continuum has no hydrogen bonds, and hydrates small or highly charged ions too weakly, so without outer waters a reaction that neutralises charge is often too favourable by many powers of ten.", "structures": "The learned potential OrbMol-v2, with a cheap continuum and corrections from DFT, searched the number of bound waters, the donors, the protons' places, the shape and the conformation. The lowest forms were then relaxed in B3LYP-D4 by PySCF, in C-PCM water with SMD's radii, with def2-SVP on H to F, def2-TZVP on heavier atoms (less the main groups' f functions), and diffuse functions on N, chalcogens and halogens. They were ranked by their free energy in ωB97M-V, the main method, less 8 kJ/mol for each bound water, which is our estimate of its gain from outer waters. The lowest was given outer waters, as were any close second and any likely form with one or two more bound waters, which may last only among outer ones. The lowest of those was then taken, by that method and the potential's vibrations, or by DFT's own where those were in doubt. It's used in every method. The model with no outer waters uses the form from which that cluster was begun, which needn't be its own lowest. Except under its clusters, a species is described below as it is with no outer waters.", "outer_waters": "The learned potential searched about 250 arrangements of the outer waters on that form, and B3LYP-D4 relaxed the whole of the likeliest cluster in which the solute keeps its protons and ligands. Its vibrations are from one-sided differences of DFT's forces, less the potential's estimate of their anharmonic error. A solute X has the chemical potential of X(H₂O)₁₂, less that of (H₂O)₁₂ at a twelfth of the liquid's concentration. One minimum so stands for the liquid's many arrangements. Bound waters may come off as it relaxes, which leaves more than 12 outer ones, and those further ones are subtracted at water's own chemical potential. The solute's conformation isn't searched again among the waters, so it may keep an inner hydrogen bond that they would really open. A free ligand, or an ion with only water's ligands, usually has the mean of two or three independent searches. Any CCSD(T) value with outer waters is ωB97M-V's, plus what CCSD(T) changes in the reaction without them, in which each proton is for this counted as H₃O⁺ less H₂O. There is none if a species has another form among the waters.", "free_energies": "All methods share the terms for nuclear motion: a rigid rotor with B3LYP-D4's unscaled harmonic vibrations, from differences of its forces, with Grimme's free-rotor entropy for modes under about 100 cm⁻¹. Small imaginary wavenumbers, which waters' nearly free turns often give, count as real. The terms include the spin's multiplicity and the symmetry number, which for a complex and its clusters is that of its donors on the nearest ideal polyhedron, halved if it's chiral and its ligand isn't. A linear complex has the whole molecule's, if that is larger. Other forms, conformers and orbital degeneracy aren't counted. Solutes are at 1 mol/L, and water is the pure liquid.", "stand_ins": "So it searched again, with a closed-shell element standing in for the centre, for the outer waters of [ZrF₃(OH)(H₂O)₄], and for the outer waters of [ZrF₄(H₂O)₄]. DFT relaxed both results with the real element, and the second was taken if it was clearly lower or a new form.", "energies": "Final energies are single points by PySCF, in the def2-TZVPD basis with density fitting, in SMD's continuum of water at 25 °C, with SMD18's radii for Br and I and at least 2 Å for each metal. Elements past Kr have def2's scalar-relativistic core potentials, and there is no other relativity, no spin–orbit coupling and no counterpoise correction. The second continuum is C-PCM, with 1.2 times the van der Waals radii (1.32 Å for H, and at least 2.4 Å for metals) and no surface tensions. The values in a vacuum are on the same structures. There most ions with two or more negative charges don't bind their last electrons, which only the basis holds in. CCSD(T) is a composite estimate of its basis limit in a vacuum, with ωB97M-V's solvation energy added: Hartree–Fock in quadruple zeta, MP2's correlation extrapolated from triple and quadruple zeta (both by PySCF), and Psi4's DLPNO-CCSD(T) less its local MP2 in triple zeta, with its normal cut-offs, but for a tight one on pairs and looser ones on triples. The bases are jun-cc-pV(n+d)Z for H, B to F and Al to Cl, cc-pwCVnZ for the d block, and aug-cc-pwCVnZ less its highest diffuse shell for the heavier p block, with core potentials from Cu on. The d block's outer cores and the heavier p block's d shells are correlated, and other cores are frozen. On 14 small reactions of ours, the local approximation was 0.014 eV (0.6% of their mean size) from canonical CCSD(T) on average, and at most 0.04 eV (3%), and bound every complex a little too weakly. ", "water": "With outer waters, a water molecule's chemical potential is the step from (H₂O)₁₂ to (H₂O)₁₃, by the means of about 16 searches of each. Without them, it's that of one molecule in the continuum, at 55.34 mol/L.", "properties": "Charges, spins and Wiberg's bond orders are of ωB97M-V's orbitals in SMD, in intrinsic atomic orbitals that are built on the free atoms' Hartree–Fock orbitals. The frontier levels are that calculation's too, where the lowest empty one is often a diffuse state, and the dipole is about the centre of mass.", "tests": "Of 464 species that were searched again with twice the starts, 13 came out over 14 kJ/mol lower with outer waters, which is 2.5 powers of ten in a constant, and 13 as much higher. The largest fall was 25 kJ/mol. Of 925 searches of outer waters on ions that had several, 1 ended over 25 kJ/mol above their middle one, or the lower of two. Such a stray is left out, but wouldn't be noticed in a complex with a ligand, which nearly always has only one. In 189 reactions with no outer waters, ωB97M-V/def2-QZVPPD was 2.9 kJ/mol from the main method on average (4.2% of their free energies' mean size). In 189 reactions with no outer waters, ωB97M-V by Psi4 was 0.9 kJ/mol from the main method on average (1.3% of their free energies' mean size).", "runs": "The runs below include those on rival forms, whose warnings needn't apply to the forms that are used."}, "results": [{"model": "with 12 outer waters", "equation": "[ZrF₃(OH)(H₂O)₄] + HF ⇌ [ZrF₄(H₂O)₄] + H₂O", "known_error": "We found too few measured constants of this sort to check it. As a rough guide, this is the check of our binding constants. Against 553 binding constants that were measured, or follow from measured constants, ωB97M-V's values with 12 outer waters were 2.5 powers of ten off on average (50% of their mean size), with a mean error of +1.8.", "scatter": "Independent searches of one solute's outer waters scatter by about 6 kJ/mol, which here is a standard deviation of about 1.5 in the value.", "log₁₀ K of exchange": {"ωB97M-V": 8.7, "PBE0-D3(BJ)": 8.1, "r²SCAN-D4": 7.8, "CCSD(T)": 8.6}, "agreement": "The 4 methods agree in sign, and span 0.9, or 10% of ωB97M-V's value. They share the structures and the model of the water, whose errors aren't in that spread."}, {"model": "with no outer waters", "equation": "[ZrF₃(OH)(H₂O)₄] + HF ⇌ [ZrF₄(H₂O)₄] + H₂O", "known_error": "We found too few measured constants of this sort to check it. As a rough guide, this is the check of our binding constants. Against 553 binding constants that were measured, or follow from measured constants, ωB97M-V's values with no outer waters were 9.3 powers of ten off on average (185% of their mean size), with a mean error of +9.3.", "log₁₀ K of exchange": {"ωB97M-V": 10.4, "PBE0-D3(BJ)": 10.2, "r²SCAN-D4": 10.7, "LC-ωPBE-D3(BJ)": 10.8, "CCSD(T)": 10.2}, "agreement": "The 5 methods agree in sign, and span 0.6, or 6% of ωB97M-V's value. They share the structures and the model of the water, whose errors aren't in that spread.", "in_another_continuum": {"ωB97M-V in C-PCM": 10.5}}], "free_energy's_parts_kJ_per_mol": {"ωB97M-V energy in a vacuum": -88.0, "ωB97M-V SMD solvation": 10.4, "B3LYP-D4 nuclear motion, with spin and symmetry": 18.4, "total with no outer waters": -59.2, "ωB97M-V change to the model with outer waters": 9.3, "total with 12 outer waters": -49.9}, "species": [{"species": "[ZrF₃(OH)(H₂O)₄]", "spin": "singlet", "coordination_number": 8, "shape": "dodecahedral", "bonds_to_the_centre": [{"donor": "F", "B3LYP-D4_lengths_Å": [2.017, 2.021, 2.022], "ωB97M-V_bond_orders": [0.61, 0.61, 0.61]}, {"donor": "OH", "B3LYP-D4_lengths_Å": [2.048], "ωB97M-V_bond_orders": [0.74]}, {"donor": "H₂O", "B3LYP-D4_lengths_Å": [2.422, 2.423, 2.433, 2.435], "ωB97M-V_bond_orders": [0.25, 0.25, 0.25, 0.25]}], "ωB97M-V_charges_e": {"Zr": 1.8, "F, on average": -0.62, "H₂O, on average": 0.14, "OH": -0.52}, "most_positive_proton": {"on": "O", "ωB97M-V_charge_e": 0.429, "B3LYP-D4_bond_length_Å": 0.971}, "ωB97M-V_levels_eV": {"highest filled": -10.842, "lowest empty": 0.58}, "ωB97M-V_dipole_D": 3.78, "ωB97M-V_SMD_solvation_energy_kJ_per_mol": -163.5, "CCSD_T1_diagnostic": 0.0147, "B3LYP-D4_zero_point_energy_kJ_per_mol": 305.5, "symmetry_number": 1, "searched": {"relaxations by the learned potential": 352, "constitutions ranked by DFT": 15, "forms that DFT began to relax": 9}, "other_forms": [{"form": "[ZrF₃(OH)(H₂O)₂]", "spin": "singlet", "shape": "octahedral", "donors": {"F": 3, "H₂O": 2, "OH": 1}, "free_energy_above_it_with_no_outer_waters_kJ_per_mol": {"ωB97M-V": -27.0, "PBE0-D3(BJ)": -40.2, "r²SCAN-D4": -24.2, "LC-ωPBE-D3(BJ)": -41.7}}, {"form": "[ZrF₃(OH)(H₂O)₃]", "spin": "singlet", "shape": "capped octahedral", "donors": {"F": 3, "H₂O": 3, "OH": 1}, "free_energy_above_it_with_no_outer_waters_kJ_per_mol": {"ωB97M-V": 3.7, "PBE0-D3(BJ)": -4.8, "r²SCAN-D4": 2.9, "LC-ωPBE-D3(BJ)": -4.1}}], "forms_compared_with_outer_waters": {"about": "Each is from its own search, and as DFT left it. Their free energies are by ωB97M-V and the learned potential's vibrations, and are unsure by about 10 kJ/mol. ", "forms": [{"form": "[ZrF₃(OH)(H₂O)₄]", "spin": "singlet", "shape": "dodecahedral", "donors": {"F": 3, "H₂O": 4, "OH": 1}, "free_energy_kJ_per_mol": 0}, {"form": "[ZrF₃(OH)(H₂O)₂]", "spin": "singlet", "shape": "octahedral", "donors": {"F": 3, "H₂O": 2, "OH": 1}, "free_energy_kJ_per_mol": 1}]}, "its_clusters_with_outer_waters": [{"hydrogen_bonds_given_to_the_outer_waters": 7, "hydrogen_bonds_taken_from_them": 8, "ωB97M-V_charge_on_them_e": 0.08, "B3LYP-D4_bonds_to_the_centre_Å": {"F": [2.041, 2.062, 2.085], "OH": [2.064], "H₂O": [2.295, 2.321, 2.404, 2.468]}, "ωB97M-V_chemical_potential_less_that_with_no_outer_waters_kJ_per_mol": -20.1}]}, {"species": "HF", "spin": "singlet", "most_positive_proton": {"on": "F", "ωB97M-V_charge_e": 0.511, "B3LYP-D4_bond_length_Å": 0.936}, "ωB97M-V_most_negative_donor's_charge_e": -0.51, "ωB97M-V_levels_eV": {"highest filled": -14.327, "lowest empty": 2.126}, "ωB97M-V_dipole_D": 2.17, "ωB97M-V_SMD_solvation_energy_kJ_per_mol": -17.9, "CCSD_T1_diagnostic": 0.01, "B3LYP-D4_zero_point_energy_kJ_per_mol": 23.4, "symmetry_number": 1, "searched": {"relaxations by the learned potential": 88, "constitutions ranked by DFT": 1, "forms that DFT began to relax": 1}, "its_clusters_with_outer_waters": [{"hydrogen_bonds_given_to_the_outer_waters": 1, "hydrogen_bonds_taken_from_them": 2, "ωB97M-V_charge_on_them_e": 0.17, "ωB97M-V_chemical_potential_less_that_with_no_outer_waters_kJ_per_mol": -12.1}, {"hydrogen_bonds_given_to_the_outer_waters": 1, "hydrogen_bonds_taken_from_them": 1, "ωB97M-V_charge_on_them_e": 0.16, "ωB97M-V_chemical_potential_less_that_with_no_outer_waters_kJ_per_mol": -9.1}, {"hydrogen_bonds_given_to_the_outer_waters": 1, "hydrogen_bonds_taken_from_them": 2, "ωB97M-V_charge_on_them_e": 0.17, "ωB97M-V_chemical_potential_less_that_with_no_outer_waters_kJ_per_mol": -8.6}]}, {"species": "[ZrF₄(H₂O)₄]", "spin": "singlet", "coordination_number": 8, "shape": "dodecahedral", "bonds_to_the_centre": [{"donor": "F", "B3LYP-D4_lengths_Å": [2.008, 2.009, 2.012, 2.012], "ωB97M-V_bond_orders": [0.63, 0.62, 0.62, 0.62]}, {"donor": "H₂O", "B3LYP-D4_lengths_Å": [2.397, 2.4, 2.425, 2.427], "ωB97M-V_bond_orders": [0.27, 0.27, 0.25, 0.25]}], "ωB97M-V_charges_e": {"Zr": 1.85, "F, on average": -0.61, "H₂O, on average": 0.15}, "most_positive_proton": {"on": "O", "ωB97M-V_charge_e": 0.429, "B3LYP-D4_bond_length_Å": 0.971}, "ωB97M-V_levels_eV": {"highest filled": -11.887, "lowest empty": 0.57}, "ωB97M-V_dipole_D": 4.53, "ωB97M-V_SMD_solvation_energy_kJ_per_mol": -140.2, "CCSD_T1_diagnostic": 0.0146, "B3LYP-D4_zero_point_energy_kJ_per_mol": 279.5, "symmetry_number": 4, "searched": {"relaxations by the learned potential": 352, "constitutions ranked by DFT": 15, "forms that DFT began to relax": 9}, "other_forms": [{"form": "[ZrF₄(H₂O)₂]", "spin": "singlet", "shape": "octahedral", "donors": {"F": 4, "H₂O": 2}, "free_energy_above_it_with_no_outer_waters_kJ_per_mol": {"ωB97M-V": -24.8, "PBE0-D3(BJ)": -37.6, "r²SCAN-D4": -21.9, "LC-ωPBE-D3(BJ)": -39.7}}, {"form": "[ZrF₄(H₂O)₃]", "spin": "singlet", "shape": "capped octahedral", "donors": {"F": 4, "H₂O": 3}, "free_energy_above_it_with_no_outer_waters_kJ_per_mol": {"ωB97M-V": 0.6, "PBE0-D3(BJ)": -8.0, "r²SCAN-D4": -0.5, "LC-ωPBE-D3(BJ)": -7.3}}], "B3LYP-D4_harmonic_wavenumbers_cm⁻¹": "77 101 116 122 138 152 156 165 176 178 189 207 212 216 223 228 240 257 264 273 279 438 457 470 478 484 492 498 527 566 581 584 598 1563 1564 1571 1574 3746 3747 3752 3754 3824 3824 3831 3832", "B3LYP-D4_atoms_Å": "Zr 0.000 0.000 0.000; F -1.440 1.376 0.266; F 0.800 0.499 -1.773; F 0.425 -0.116 1.963; F 0.288 -1.971 -0.287; O 2.403 -0.259 0.203; O -1.921 -1.153 0.932; O 1.075 2.105 0.399; O -1.631 -0.499 -1.688; H 2.021 1.990 0.585; H -1.700 -2.024 1.301; H -2.353 -1.043 -1.331; H 2.826 -0.653 -0.577; H 0.716 2.598 1.154; H -1.283 -0.992 -2.449; H -2.368 -0.671 1.646; H 2.668 -0.815 0.954", "forms_compared_with_outer_waters": {"about": "Each is from its own search, and as DFT left it. Their free energies are by ωB97M-V and the learned potential's vibrations, and are unsure by about 10 kJ/mol. ", "forms": [{"form": "[ZrF₄(H₂O)₄]", "spin": "singlet", "shape": "dodecahedral", "donors": {"F": 4, "H₂O": 4}, "free_energy_kJ_per_mol": 0}, {"form": "[ZrF₄(H₂O)₂]", "spin": "singlet", "shape": "octahedral", "donors": {"F": 4, "H₂O": 2}, "free_energy_kJ_per_mol": 21}]}, "its_clusters_with_outer_waters": [{"hydrogen_bonds_given_to_the_outer_waters": 6, "hydrogen_bonds_taken_from_them": 4, "ωB97M-V_charge_on_them_e": 0.21, "B3LYP-D4_bonds_to_the_centre_Å": {"F": [2.025, 2.031, 2.032, 2.035], "H₂O": [2.366, 2.37, 2.375, 2.38]}, "ωB97M-V_chemical_potential_less_that_with_no_outer_waters_kJ_per_mol": -29.7}], "the_first_cluster's_B3LYP-D4_atoms_Å": "Zr 0.000 0.000 0.000; F -1.799 0.943 -0.006; F 0.715 0.725 -1.759; F 0.185 0.075 2.015; F 0.898 -1.818 -0.171; O 2.298 0.385 0.412; O -1.556 -1.570 0.869; O 0.406 2.295 0.428; O -1.190 -1.056 -1.771; H 1.344 2.510 0.315; H -1.148 -2.433 1.135; H -1.655 -1.855 -1.478; H 2.931 -0.331 0.167; H 0.173 2.603 1.345; H -0.587 -1.327 -2.507; H -1.979 -1.236 1.697; H 2.517 0.619 1.347; O 3.060 0.944 2.995; H 2.346 1.144 3.650; H 3.724 1.641 3.104; O -0.500 -0.725 5.149; H -1.274 -0.678 4.541; H 0.110 -1.349 4.703; O -2.588 -0.598 3.275; H -2.712 0.355 3.016; H -3.462 -0.909 3.555; O 3.794 -1.746 2.721; H 3.644 -0.787 2.875; H 3.922 -1.812 1.752; O 1.102 -2.123 3.276; H 0.787 -1.330 2.787; H 2.078 -2.117 3.123; O -0.294 3.087 2.926; H 0.179 2.573 3.630; H -0.199 4.022 3.162; O 0.831 -1.291 -3.632; H 1.458 -1.920 -3.216; H 1.010 -0.449 -3.167; O 4.132 -1.615 -0.112; H 3.732 -2.159 -0.830; H 4.997 -1.329 -0.445; O 0.992 1.504 4.728; H 1.232 1.884 5.587; H 0.425 0.709 4.929; O -2.753 1.934 2.328; H -2.504 1.641 1.424; H -1.948 2.407 2.638; O 2.497 -2.886 -1.957; H 1.825 -2.627 -1.281; H 2.459 -3.853 -2.011; O -0.468 -3.867 1.900; H 0.194 -3.344 2.421; H 0.056 -4.389 1.274"}], "run_times": ["a search by a learned potential (OrbMol-v2, with a cheap continuum), with single points by B3LYP-D4 in C-PCM water in PySCF, 4 runs (2 to 18 atoms): 18 to 185 s each on 8 vCPUs (AMD EPYC).", "relaxation of the likeliest forms by B3LYP-D4 in C-PCM water, in PySCF, 2 runs (17 to 18 atoms): 389 to 581 s each on 8 vCPUs (AMD EPYC, Intel Xeon).", "a search by a learned potential (OrbMol-v2, with a cheap continuum), with single points and forces by B3LYP-D4 in C-PCM water in PySCF, 2 runs (17 to 18 atoms): 273 to 295 s each on 8 vCPUs (AMD EPYC).", "relaxation of the likeliest forms by B3LYP-D4 in C-PCM water, in PySCF, 2 runs (2 to 3 atoms): 16 to 17 s each on 4 vCPUs (AMD EPYC).", "vibrations by B3LYP-D4 in C-PCM water, in PySCF, 4 runs (2 to 12 atoms): 5 to 327 s each on 4 vCPUs (AMD EPYC, Intel Xeon).", "def2-TZVPD single points in PySCF, in four functionals in SMD water, and in ωB97M-V also in C-PCM and a vacuum, 10 runs (2 to 18 atoms): 9 to 424 s each on 4 vCPUs (AMD EPYC, Intel Xeon).", "vibrations by B3LYP-D4 in C-PCM water, in PySCF, 4 runs (14 to 18 atoms): 183 to 779 s each on 16 vCPUs (AMD EPYC, Intel Xeon).", "a search of outer waters by a learned potential (OrbMol-v2, with a cheap continuum), 7 runs (38 to 54 atoms): 374 to 1,033 s each on 32 vCPUs (AMD EPYC, Intel Xeon).", "relaxation with outer waters by B3LYP-D4 in C-PCM water, in PySCF, 11 runs (38 to 54 atoms): 313 to 1,411 s each on 16 vCPUs (AMD EPYC, Intel Xeon).", "a search of outer waters by a learned potential (OrbMol-v2, with a cheap continuum), with a closed-shell stand-in for the centre, 4 runs (47 to 54 atoms): 1,100 to 1,563 s each on 32 vCPUs (AMD EPYC).", "def2-TZVPD single points in PySCF, in three functionals in SMD water, 3 runs (47 to 53 atoms): 830 to 1,163 s each on 16 vCPUs (AMD EPYC, Intel Xeon).", "def2-TZVPD single points in PySCF, in three functionals in SMD water (54 atoms): 686 s on 32 vCPUs (AMD EPYC).", "vibrations with outer waters by B3LYP-D4 in C-PCM water, in PySCF, 7 runs (38 to 54 atoms): 856 to 3,747 s each on 32 vCPUs (AMD EPYC, Intel Xeon).", "def2-TZVPD single points in PySCF, in three functionals in SMD water, 3 runs (38 atoms): 551 to 857 s each on 8 vCPUs (AMD EPYC, Intel Xeon)."]}